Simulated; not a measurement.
{"formula": "La2Pd3ZnSi4", "space_group": "P-4m2", "property": "Bader charges", "method": {"name": "r²SCAN, with Bader's analysis of the density", "program": "our DFT code", "known_error": "In our tests on over 100 crystals, our DFT code's and VASP's mean charges of an element differed by 0.01 e in the median, and by about 0.3 e at most, in perchlorates, where our DFT code's match a calculation with all the electrons."}, "notes": ["Sites are numbered by element in the order of the structure's list, and are given only where an element's atoms differ by 0.05 e or more.", "A Bader charge is not an oxidation state: in a salt it's usually smaller, and in an alloy it also counts how the atoms share the space.", "Our own script averages the atoms' charges, and gives any maximum of the density on a bond between two like atoms of a non-metal or metalloid to those atoms.", "Electrons between the atoms, as in an electride, count as an atom's unless the density has a maximum there."], "structure": {"cell": {"a": 4.257, "c": 10.14}, "sites": [["La", "2g", 0, 0.5, 0.253], ["Pd", "1a", 0, 0, 0], ["Pd", "2g", 0, 0.5, 0.6189], ["Zn", "1b", 0.5, 0.5, 0], ["Si", "1c", 0.5, 0.5, 0.5], ["Si", "1d", 0, 0, 0.5], ["Si", "2g", 0, 0.5, 0.8645]], "relaxed_in": "r²SCAN", "starting_structure": "a calculated one from the Alexandria database"}, "values": {"mean_charges_e": {"La": 1.57, "Pd": -1.09, "Zn": 0.07, "Si": 0.01}, "charges_of_unlike_sites_e": {"Pd1": -0.84, "Pd2": -1.21, "Si1": 0.33, "Si2": 0.32, "Si3": -0.3}, "mean_basin_volumes_Å3": {"La": 20.9, "Pd": 20.5, "Zn": 14.8, "Si": 16.4}}, "ground_state": {"method": "r²SCAN", "program": "our DFT code", "energy_above_hull_meV_per_atom": 20, "magnetic_order": "none"}, "run_times": {"this_property": ["Our DFT code, r²SCAN single point with Bader charges (10 atoms, 486 k-points): 35 s on 4 vCPUs (AMD EPYC)."]}}